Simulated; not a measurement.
{"formula": "PtSe2Cl2", "space_group": "C2/m", "property": "effective masses", "method": {"name": "r²SCAN+rVV10 without spin–orbit coupling or phonons, as the bare bands' conductivity masses, averaged over each edge's carriers at 300 K", "program": "The DFT code and BoltzTraP2 26.3.1", "known_error": "In our tests against HSE06 with spin–orbit coupling, r²SCAN's mean masses were 8% off for the electrons of 12 semiconductors and 13% off for the holes of nine, which were mostly too light."}, "notes": ["The layers lie in the bc plane.", "A carrier's mass is the harmonic mean over directions.", "The distance to the next band is the least at one k-point, among the states within 0.1 eV of the edge.", "Coordinates of k are in the reciprocal axes of the conventional cell.", "The remaining notes are on the crystal's structure and ground state.", "In our tests on compounds of Rh, Ir, Pd, Pt or Au with oxygen or a halogen, the gap in r²SCAN+rVV10 was typically 30 to 50% narrower than HSE06's, which may itself be too wide."], "caution": "Some of these results are doubtful; see the notes after them.", "structure": {"cell": {"a": 13.254, "b": 3.736, "c": 4.639, "beta": 98.43}, "sites": [["Pt", "2a", 0, 0, 0], ["Se", "4i", 0.4365, 0, 0.2892], ["Cl", "4i", 0.1655, 0, 0.253]], "relaxed_in": "r²SCAN+rVV10", "starting_structure": "a calculated one from the Alexandria database"}, "values": {"electron_mass_mₑ": 1.2, "electron_masses_by_direction_mₑ": {"at 8° from c": 0.9, "along b": 0.95, "at 8° from the normal to the bc plane": 3.5}, "electron_mass_within_layers_mₑ": 0.93, "electron_density_of_states_mass_mₑ": 4.3, "effective_density_of_conduction_states_at_300_K_per_cm3": 2.2e+20, "conduction_bottom_at": "near k = (0.5, 0.32, −0.07)", "distance_to_the_next_conduction_band_eV": 0.43, "hole_mass_mₑ": 0.74, "hole_masses_by_direction_mₑ": {"along b": 0.4, "along c": 0.72, "normal to the bc plane": 4.8}, "hole_mass_within_layers_mₑ": 0.52, "hole_density_of_states_mass_mₑ": 1.8, "effective_density_of_valence_states_at_300_K_per_cm3": 5.8e+19, "valence_top_at": "zone-boundary point k = (1, 0, −0.5)", "distance_to_the_next_valence_band_eV": 0.42}, "ground_state": {"method": "r²SCAN+rVV10", "program": "dft", "energy_above_hull_meV_per_atom": 0, "magnetic_order": "none"}, "notes_on_the_results": {"notes": ["HSE06 puts the valence top at zone-boundary point k = (0, 0, 0.5), so the holes' masses may differ from these."]}, "run_times": {"this_property": ["r²SCAN+rVV10 single point with band energies, 2 runs (5 atoms, 100 k-points): 5 s (bands at 1 k-point) and 8 s (bands at 148 k-points) on 4 vCPUs.", "r²SCAN+rVV10 single point with band energies, 4 runs (5 atoms, 100 k-points): from 6 s (bands at 258 k-points) to 10 s (bands at 320 k-points) on 16 vCPUs (Intel Xeon), summing to 31 s.", "BoltzTraP2, band interpolation and Boltzmann transport (5 atoms, 4 bands, 647 irreducible k-points): 12 s on 4 vCPUs (AMD EPYC).", "Together these used 9.9 vCPU-minutes."]}}